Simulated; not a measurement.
{"material": "P6/mmm YCu₅(10-10) on P-31m Ta₂N(10-10)", "family": "joints between two conductors", "design": {"substrate": "Ta2N", "film": "YCu5", "fit": 1}, "method": "One abrupt interface between two stoichiometric slabs in vacuum, at 0 K, with the film strained to the substrate. Indices are on the axes of each space group's standard setting. Each crystal was relaxed beforehand in r²SCAN+rVV10 in VASP. The learned potential PET-MAD ranked its faces and endings, and with D3 chose the arrangement, and but for magnetic metals and some other magnets set the film's thinning and inner displacements and each slab's far face, which DFT holds as they are. r²SCAN+rVV10 in our DFT code (PAW, 480 eV, dipole correction) relaxed up to 6 Å on each side of the interface, and the same atoms of each slab alone, for up to three pairs of endings. The values are those of the pair with the highest work of separation less the cost of its two cuts, which is the potential's less what the bare slabs gain in DFT.", "check_against_measurements": {"summary": "The works were compared with published values for 30 pairs. The 6 pairs of solid elements, whose values rest on estimated surface energies, were 0.27 J/m² off (root mean square), but the 24 of a metal on a carbide, nitride or boride, mostly measured as liquid drops and then raised by 28% (the median by which the solid metals' calculated surface energies exceed their liquids' measured surface tensions), were 1.3 J/m² too high on average, and their differences hardly beat predicting none (1.15 against 1.26 J/m²). The work functions of 41 faces, nearly all of elements, were 0.31 eV off, and 0.11 eV too low on average. Works between other compounds, and the distance, are unchecked. About a fifth of the library was added after this comparison: most of its magnets, ordered alloys and semimetals, every crystal of over 24 atoms, and those with Pr, Nd or a noble gas.", "properties": {"work of separation": {"bar": "missed, with an error in a change of 1.18 J/m², against a bar of 0.45 and 1.44 for predicting no change", "least_change_taken_as_resolved": "1.45 J/m²"}, "contact potential": {"bar": "missed, with an error in a change of 0.41 eV, against a bar of 0.30 and 0.82 for predicting no change", "least_change_taken_as_resolved": "0.45 eV"}}}, "warnings": ["Nothing tests how far the two crystals would react in time, or whether this interface could be grown. Other faces, endings or oxygen contents can give very different values."], "caution": "Some of these results are doubtful; see the notes after them.", "substrate": {"formula": "Ta2N", "space_group": "P-31m", "lattice_lengths_A": [5.279, 5.279, 4.923], "face": "(10-10)", "cells_in_the_ending": 1, "outer_planes_before_relaxing": "Ta₂N, Ta₂N at 1.5 Å", "on_the_relaxed_bare_face": "each element's outermost atom lies at a depth of 0.0 Å for N and 0.1 Å for Ta", "bare_work_function_eV": 4.26}, "film": {"formula": "YCu5", "space_group": "P6/mmm", "lattice_lengths_A": [4.995, 4.995, 4.01], "face": "(10-10)", "cells_in_the_ending": 1, "outer_planes_before_relaxing": "Cu, Cu₂ at 0.7 Å, Cu at 1.4 Å, YCu at 2.9 Å", "on_the_relaxed_bare_face": "each element's outermost atom lies at a depth of 0.0 Å for Cu and 2.7 Å for Y", "note": "The lattice lengths are the unstrained crystal's, and the bare levels the strained film's.", "bare_work_function_eV": 4.35}, "fit": "4 cells of YCu₅(10-10) on 3 of Ta₂N(10-10), with [1-210] along [0001], in 78.0 Å² and 153 atoms; the film is strained by −1.3% and −1.4% in the plane and +1.6% along its normal", "values": {"work_of_separation_J_per_m2": 3.4, "shortest_distance_across_A": 2.04, "contact_potential_eV": 0.09}, "standard_errors": {}, "definitions": {"work_of_separation_J_per_m2": "The energy to part the interface into two relaxed slabs, with the film still strained.", "shortest_distance_across_A": "The shortest distance between an atom of the substrate and one of the film.", "contact_potential_eV": "The film's work function less the substrate's, on the bare faces that join."}, "search": ["the learned potential PET-MAD, with D3's dispersion, relaxed 32 placings of 2 pairs of endings, and has a work of separation of 3.58 J/m² for this one", "Ta₂N ends, before relaxing and in one cell of its face, in Ta₂N, Ta₂N at 1.5 Å", "YCu₅ ends, before relaxing and in one cell of its face, in Cu, Cu₂ at 0.7 Å, Cu at 1.4 Å, YCu at 2.9 Å"], "other_endings": ["in the same DFT with YCu₅ ending in YCu, Cu at 1.4 Å, Cu₂ at 2.2 Å, Cu at 2.9 Å, which ranks 0.24 J/m² behind: contact potential −0.83 eV and work of separation 3.15 J/m², with a bare work function of 3.43 eV for YCu₅ and Cu–N nearest across (its joined cell's furthest atom, of Cu, moved 1.49 Å; less sure, for a rearranged joined cell and the start of a reaction or of mixing)"], "bonding": "shortest distance across 2.04 Å (Cu–N, the film's atom first); contacts within 1.17 times their covalent radii and 0.7 Å of both atoms' shortest: Cu–N 5.1 per nm² at 2.04–2.37 Å, Cu–Ta 35.9 per nm² at 2.38–3.42 Å", "structure": {"cell_A": [[4.923, 0.0, 0.0], [0.0, 15.837, 0.0], [0.0, 0.0, 38.4]], "symbols": "Ta Ta N Ta Ta N Ta Ta N Ta Ta N Ta Ta N Ta Ta N Ta Ta N Ta Ta N Ta Ta N Ta Ta N Ta Ta N Ta Ta N Ta Ta N Ta Ta N Ta Ta N Ta Ta N Ta Ta N Ta Ta N Ta Ta N Ta Ta N Ta Ta N Ta Ta N Ta Ta N Ta Ta N Ta Ta N Ta Ta N Ta Ta N Y Cu Cu Cu Cu Cu Y Cu Cu Cu Cu Cu Y Cu Cu Cu Cu Cu Y Cu Cu Cu Cu Cu Y Cu Cu Cu Cu Cu Y Cu Cu Cu Cu Cu Y Cu Cu Cu Cu Cu Y Cu Cu Cu Cu Cu Y Cu Cu Cu Cu Cu Y Cu Cu Cu Cu Cu Y Cu Cu Cu Cu Cu Y Cu Cu Cu Cu Cu", "substrate_atoms": 81, "positions_from_the_learned_potential_A": [[1.42, 4.35, 6.75], [3.49, 0.93, 6.76], [2.46, 2.64, 6.6], [3.71, 3.54, 8.13], [1.21, 1.74, 8.13], [4.92, 5.28, 8.06], [3.71, 0.86, 9.66], [1.21, 4.42, 9.66], [2.46, 2.64, 9.66], [1.22, 1.77, 11.19], [3.7, 3.51, 11.19], [2.46, 5.28, 11.19], [3.71, 0.88, 12.71], [1.21, 4.4, 12.71], [0.0, 2.64, 12.71], [3.69, 3.51, 14.21], [1.21, 1.75, 14.23], [2.45, 15.83, 14.24], [1.22, 4.41, 15.76], [3.72, 0.87, 15.74], [2.44, 2.64, 15.74], [3.73, 3.53, 17.21], [1.18, 1.76, 17.26], [0.03, 15.83, 17.38], [3.55, 1.01, 18.63], [1.3, 4.32, 18.8], [2.45, 2.68, 18.72], [1.42, 9.63, 6.75], [3.49, 6.21, 6.76], [2.46, 7.92, 6.6], [3.71, 8.82, 8.13], [1.21, 7.02, 8.13], [4.92, 10.56, 8.06], [3.71, 6.14, 9.66], [1.21, 9.7, 9.66], [2.46, 7.92, 9.66], [1.22, 7.05, 11.19], [3.7, 8.79, 11.19], [2.46, 10.56, 11.19], [3.71, 6.16, 12.71], [1.21, 9.68, 12.71], [0.0, 7.92, 12.71], [3.7, 8.8, 14.23], [1.22, 7.04, 14.22], [2.45, 5.28, 14.22], [1.21, 9.69, 15.76], [3.71, 6.15, 15.71], [2.45, 7.91, 15.75], [3.74, 8.8, 17.24], [1.17, 7.01, 17.25], [0.01, 5.26, 17.31], [3.51, 6.13, 18.63], [1.34, 9.55, 18.75], [2.46, 7.87, 18.66], [1.42, 14.91, 6.75], [3.49, 11.49, 6.76], [2.46, 13.2, 6.6], [3.71, 14.1, 8.13], [1.21, 12.29, 8.13], [4.92, 0.0, 8.06], [3.71, 11.42, 9.66], [1.21, 14.98, 9.66], [2.46, 13.2, 9.66], [1.22, 12.32, 11.19], [3.7, 14.07, 11.19], [2.46, 15.84, 11.19], [3.71, 11.44, 12.71], [1.21, 14.96, 12.71], [0.0, 13.2, 12.71], [3.71, 14.07, 14.25], [1.23, 12.32, 14.24], [2.47, 10.57, 14.24], [1.23, 14.96, 15.81], [3.7, 11.43, 15.8], [2.49, 13.21, 15.81], [3.75, 14.08, 17.35], [1.18, 12.31, 17.27], [4.91, 10.55, 17.37], [3.6, 11.44, 18.88], [1.37, 14.93, 18.85], [2.49, 13.19, 18.81], [3.79, 3.95, 31.8], [1.32, 5.93, 31.79], [1.32, 3.95, 30.37], [2.56, 5.93, 29.67], [0.08, 5.93, 29.68], [3.78, 3.95, 28.95], [1.32, 3.96, 27.5], [3.79, 5.93, 27.49], [3.78, 3.95, 26.05], [0.09, 5.93, 25.33], [2.55, 5.93, 25.33], [1.31, 3.96, 24.55], [3.75, 3.97, 23.01], [1.26, 5.98, 23.11], [1.24, 3.91, 21.54], [2.54, 5.89, 21.05], [0.05, 5.98, 20.85], [3.81, 3.84, 20.09], [3.79, 7.91, 31.8], [1.32, 9.89, 31.79], [1.32, 7.91, 30.37], [2.56, 9.89, 29.67], [0.08, 9.89, 29.68], [3.78, 7.91, 28.95], [1.32, 7.92, 27.5], [3.79, 9.89, 27.49], [3.78, 7.91, 26.05], [0.09, 9.89, 25.33], [2.55, 9.89, 25.33], [1.32, 7.87, 24.65], [3.78, 7.96, 22.99], [1.31, 9.74, 23.21], [1.29, 8.0, 21.37], [2.57, 10.15, 21.09], [0.05, 10.13, 21.08], [3.86, 8.31, 20.07], [3.79, 11.87, 31.8], [1.32, 13.85, 31.79], [1.32, 11.87, 30.37], [2.56, 13.85, 29.67], [0.08, 13.85, 29.68], [3.78, 11.87, 28.95], [1.32, 11.88, 27.5], [3.79, 13.85, 27.49], [3.78, 11.87, 26.05], [0.09, 13.85, 25.33], [2.55, 13.85, 25.33], [1.33, 11.87, 24.65], [3.79, 11.92, 23.25], [1.39, 13.95, 23.21], [1.32, 11.84, 22.16], [2.63, 13.51, 21.04], [0.1, 13.63, 21.18], [1.11, 11.97, 19.84], [3.79, 15.83, 31.8], [1.32, 1.97, 31.79], [1.32, 15.83, 30.37], [2.56, 1.97, 29.67], [0.08, 1.97, 29.68], [3.78, 15.83, 28.95], [1.32, 0.0, 27.5], [3.79, 1.98, 27.49], [3.78, 15.83, 26.05], [0.09, 1.97, 25.33], [2.55, 1.98, 25.33], [1.33, 0.02, 24.64], [3.81, 0.09, 23.18], [1.31, 1.96, 23.11], [1.4, 15.69, 21.49], [2.6, 1.89, 21.03], [0.13, 1.81, 20.82], [3.84, 15.47, 20.55]], "relaxed_positions_A": [[1.42, 4.35, 6.75], [3.49, 0.93, 6.76], [2.46, 2.64, 6.6], [3.71, 3.54, 8.13], [1.21, 1.74, 8.13], [4.92, 5.28, 8.06], [3.71, 0.86, 9.66], [1.21, 4.42, 9.66], [2.46, 2.64, 9.66], [1.22, 1.77, 11.19], [3.7, 3.51, 11.19], [2.46, 5.28, 11.19], [3.71, 0.88, 12.71], [1.21, 4.4, 12.71], [0.0, 2.64, 12.71], [3.7, 3.52, 14.22], [1.22, 1.76, 14.23], [2.46, 15.83, 14.24], [1.22, 4.41, 15.77], [3.72, 0.87, 15.74], [2.45, 2.64, 15.73], [3.74, 3.53, 17.25], [1.18, 1.78, 17.27], [0.03, 15.84, 17.37], [3.55, 1.0, 18.63], [1.32, 4.34, 18.83], [2.43, 2.67, 18.68], [1.42, 9.63, 6.75], [3.49, 6.21, 6.76], [2.46, 7.92, 6.6], [3.71, 8.82, 8.13], [1.21, 7.02, 8.13], [4.92, 10.56, 8.06], [3.71, 6.14, 9.66], [1.21, 9.7, 9.66], [2.46, 7.92, 9.66], [1.22, 7.05, 11.19], [3.7, 8.79, 11.19], [2.46, 10.56, 11.19], [3.71, 6.16, 12.71], [1.21, 9.68, 12.71], [0.0, 7.92, 12.71], [3.71, 8.81, 14.23], [1.22, 7.05, 14.22], [2.46, 5.28, 14.23], [1.21, 9.68, 15.76], [3.73, 6.16, 15.72], [2.46, 7.91, 15.74], [3.72, 8.79, 17.27], [1.19, 7.02, 17.27], [0.03, 5.27, 17.33], [3.53, 6.11, 18.66], [1.36, 9.58, 18.74], [2.47, 7.88, 18.67], [1.42, 14.91, 6.75], [3.49, 11.49, 6.76], [2.46, 13.2, 6.6], [3.71, 14.1, 8.13], [1.21, 12.29, 8.13], [4.92, 0.0, 8.06], [3.71, 11.42, 9.66], [1.21, 14.98, 9.66], [2.46, 13.2, 9.66], [1.22, 12.32, 11.19], [3.7, 14.07, 11.19], [2.46, 15.84, 11.19], [3.71, 11.44, 12.71], [1.21, 14.96, 12.71], [0.0, 13.2, 12.71], [3.71, 14.07, 14.26], [1.22, 12.33, 14.25], [2.46, 10.56, 14.24], [1.23, 14.97, 15.81], [3.7, 11.43, 15.81], [2.48, 13.2, 15.79], [3.74, 14.07, 17.37], [1.18, 12.32, 17.3], [4.91, 10.54, 17.37], [3.6, 11.42, 18.88], [1.38, 14.94, 18.84], [2.46, 13.18, 18.79], [3.77, 3.95, 31.85], [1.3, 5.93, 31.84], [1.31, 3.95, 30.42], [2.54, 5.93, 29.72], [0.07, 5.93, 29.73], [3.77, 3.95, 29.0], [1.31, 3.96, 27.55], [3.77, 5.93, 27.54], [3.77, 3.95, 26.1], [0.08, 5.93, 25.38], [2.54, 5.93, 25.38], [1.29, 3.95, 24.58], [3.74, 3.96, 23.07], [1.27, 5.98, 23.14], [1.25, 3.91, 21.55], [2.54, 5.9, 21.06], [0.06, 6.01, 20.86], [3.86, 3.86, 20.16], [3.77, 7.91, 31.85], [1.3, 9.89, 31.84], [1.31, 7.91, 30.42], [2.54, 9.89, 29.72], [0.07, 9.89, 29.73], [3.77, 7.91, 29.0], [1.31, 7.92, 27.55], [3.77, 9.89, 27.54], [3.77, 7.91, 26.1], [0.08, 9.89, 25.38], [2.54, 9.89, 25.38], [1.3, 7.88, 24.7], [3.77, 7.97, 23.06], [1.31, 9.74, 23.24], [1.29, 8.01, 21.43], [2.57, 10.16, 21.11], [0.05, 10.13, 21.07], [3.83, 8.26, 20.15], [3.77, 11.87, 31.85], [1.3, 13.85, 31.84], [1.31, 11.87, 30.42], [2.54, 13.85, 29.72], [0.07, 13.85, 29.73], [3.77, 11.87, 29.0], [1.31, 11.88, 27.55], [3.77, 13.85, 27.54], [3.77, 11.87, 26.1], [0.08, 13.85, 25.38], [2.54, 13.85, 25.38], [1.31, 11.87, 24.7], [3.78, 11.9, 23.3], [1.36, 13.96, 23.26], [1.32, 11.84, 22.21], [2.61, 13.51, 21.12], [0.07, 13.59, 21.23], [1.14, 11.97, 19.87], [3.77, 15.83, 31.85], [1.3, 1.97, 31.84], [1.31, 15.83, 30.42], [2.54, 1.97, 29.72], [0.07, 1.97, 29.73], [3.77, 15.83, 29.0], [1.31, -0.0, 27.55], [3.77, 1.97, 27.54], [3.77, 15.83, 26.1], [0.08, 1.97, 25.38], [2.54, 1.97, 25.38], [1.31, 0.02, 24.69], [3.79, 0.05, 23.19], [1.3, 1.93, 23.12], [1.4, 15.67, 21.46], [2.63, 1.89, 21.05], [0.15, 1.79, 20.8], [3.85, 15.43, 20.52]], "largest_force_eV_per_A": 0.055}, "notes_on_the_results": {"warnings": ["The joined cell has rearranged, moving an atom of Cu in YCu₅ by 2.3 Å, and another search could end elsewhere."]}, "run_times": ["structure search with the learned potential PET-MAD and D3 (153 atoms): 344 s on 16 vCPUs (AMD EPYC).", "r²SCAN+rVV10 relaxation of a slab in our DFT code, 5 runs (72 to 153 atoms): 100 to 1,063 s each on 16 vCPUs (AMD EPYC, Intel Xeon).", "r²SCAN+rVV10 single point of a slab in our DFT code, 5 runs (72 to 153 atoms): 114 to 506 s each on 16 vCPUs (Intel Xeon)."]}